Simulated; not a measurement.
{"material": "Im-3m Nb(110) on I4/mcm Hf₂Ge(211)", "family": "joints between two conductors", "design": {"substrate": "Hf2Ge", "film": "Nb", "fit": 1}, "method": "One abrupt interface between two stoichiometric slabs in vacuum, at 0 K, with the film strained to the substrate. Indices are on the axes of each space group's standard setting. Each crystal was relaxed beforehand in r²SCAN+rVV10 in VASP. The learned potential PET-MAD ranked its faces and endings, and with D3 chose the arrangement, and but for magnetic metals and some other magnets set the film's thinning and inner displacements and each slab's far face, which DFT holds as they are. r²SCAN+rVV10 in our DFT code (PAW, 480 eV, dipole correction) relaxed up to 6 Å on each side of the interface, and the same atoms of each slab alone, for up to three pairs of endings. The values are those of the pair with the highest work of separation less the cost of its two cuts, which is the potential's less what the bare slabs gain in DFT.", "check_against_measurements": {"summary": "The works were compared with published values for 30 pairs. The 6 pairs of solid elements, whose values rest on estimated surface energies, were 0.27 J/m² off (root mean square), but the 24 of a metal on a carbide, nitride or boride, mostly measured as liquid drops and then raised by 28% (the median by which the solid metals' calculated surface energies exceed their liquids' measured surface tensions), were 1.3 J/m² too high on average, and their differences hardly beat predicting none (1.15 against 1.26 J/m²). The work functions of 41 faces, nearly all of elements, were 0.31 eV off, and 0.11 eV too low on average. Works between other compounds, and the distance, are unchecked. About a fifth of the library was added after this comparison: most of its magnets, ordered alloys and semimetals, every crystal of over 24 atoms, and those with Pr, Nd or a noble gas.", "properties": {"work of separation": {"bar": "missed, with an error in a change of 1.18 J/m², against a bar of 0.45 and 1.44 for predicting no change", "least_change_taken_as_resolved": "1.45 J/m²"}, "contact potential": {"bar": "missed, with an error in a change of 0.41 eV, against a bar of 0.30 and 0.82 for predicting no change", "least_change_taken_as_resolved": "0.45 eV"}}}, "warnings": ["Nothing tests how far the two crystals would react in time, or whether this interface could be grown. Other faces, endings or oxygen contents can give very different values."], "substrate": {"formula": "Hf2Ge", "space_group": "I4/mcm", "lattice_lengths_A": [6.576, 6.576, 5.258], "face": "(211)", "cells_in_the_ending": 1, "outer_planes_before_relaxing": "HfGe, Hf₂ at 0.6 Å, HfGe at 1.2 Å, HfGe at 2.7 Å", "on_the_relaxed_bare_face": "each element's outermost atom lies at a depth of 0.0 Å for Ge and 0.5 Å for Hf", "bare_work_function_eV": 4.28}, "film": {"formula": "Nb", "space_group": "Im-3m", "lattice_lengths_A": [3.294, 3.294, 3.294], "face": "(110)", "cells_in_the_ending": 1, "outer_planes_before_relaxing": "Nb, Nb at 2.3 Å", "note": "The lattice lengths are the unstrained crystal's, and the bare levels the strained film's.", "bare_work_function_eV": 4.75}, "fit": "6 cells of Nb(110) on 1 of Hf₂Ge(211), with [1-1-3] along [1-1-1], in 44.3 Å² and 60 atoms; the film is strained by −1.6% and −2.2% in the plane and +3.2% along its normal", "values": {"work_of_separation_J_per_m2": 4.09, "shortest_distance_across_A": 2.65, "contact_potential_eV": 0.48}, "standard_errors": {}, "definitions": {"work_of_separation_J_per_m2": "The energy to part the interface into two relaxed slabs, with the film still strained.", "shortest_distance_across_A": "The shortest distance between an atom of the substrate and one of the film.", "contact_potential_eV": "The film's work function less the substrate's, on the bare faces that join."}, "search": ["the learned potential PET-MAD, with D3's dispersion, relaxed 32 placings, and has a work of separation of 4.33 J/m² for this one", "Hf₂Ge ends, before relaxing and in one cell of its face, in HfGe, Hf₂ at 0.6 Å, HfGe at 1.2 Å, HfGe at 2.7 Å"], "other_endings": [], "bonding": "shortest distance across 2.65 Å (Nb–Ge, the film's atom first); contacts within 1.17 times their covalent radii and 0.7 Å of both atoms' shortest: Nb–Ge 11.3 per nm² at 2.65–2.92 Å, Nb–Hf 24.8 per nm² at 2.69–3.32 Å", "structure": {"cell_A": [[5.342, 0.0, 0.0], [-1.46, 8.292, 0.0], [0.0, 0.0, 38.4]], "symbols": "Ge Hf Hf Hf Hf Ge Ge Hf Hf Hf Hf Ge Ge Hf Hf Hf Hf Ge Ge Hf Hf Hf Hf Ge Ge Hf Hf Hf Hf Ge Nb Nb Nb Nb Nb Nb Nb Nb Nb Nb Nb Nb Nb Nb Nb Nb Nb Nb Nb Nb Nb Nb Nb Nb Nb Nb Nb Nb Nb Nb", "substrate_atoms": 30, "positions_from_the_learned_potential_A": [[4.65, 1.46, 7.67], [1.85, 5.15, 8.17], [-0.92, 7.27, 8.43], [1.88, 1.94, 8.54], [4.42, 3.98, 8.86], [1.79, 7.86, 8.89], [0.47, 5.92, 10.38], [4.66, 1.39, 10.59], [1.86, 3.54, 10.92], [3.14, 6.42, 11.05], [1.83, 0.25, 11.35], [4.53, 4.03, 11.65], [3.23, 2.13, 12.92], [0.6, 5.92, 13.16], [3.15, 8.03, 13.47], [0.56, 2.62, 13.65], [3.11, 4.74, 13.96], [1.94, 0.23, 14.2], [-0.81, 6.64, 15.5], [3.34, 2.11, 15.75], [0.57, 4.24, 16.04], [1.85, 7.13, 16.2], [0.52, 0.96, 16.52], [3.26, 4.73, 16.7], [1.92, 2.82, 18.1], [-0.71, 6.61, 18.36], [3.24, 0.39, 18.68], [4.59, 3.38, 18.73], [1.93, 5.46, 18.91], [0.5, 0.9, 19.32], [1.5, 3.04, 30.73], [2.96, 2.34, 28.44], [1.51, 3.03, 26.04], [2.91, 2.39, 23.65], [1.56, 3.02, 20.95], [1.99, 0.27, 30.73], [1.99, 7.87, 28.44], [1.99, 0.27, 26.04], [2.01, 7.88, 23.68], [1.98, 0.25, 21.38], [1.02, 5.8, 30.73], [2.48, 5.11, 28.44], [1.02, 5.79, 26.04], [2.45, 5.1, 23.63], [0.84, 5.83, 21.37], [3.93, 4.42, 30.73], [0.05, 3.72, 28.44], [3.93, 4.41, 26.04], [0.04, 3.72, 23.61], [3.82, 4.54, 21.22], [4.42, 1.65, 30.73], [0.54, 0.96, 28.44], [4.42, 1.65, 26.04], [0.53, 0.98, 23.65], [4.38, 1.74, 21.36], [3.45, 7.18, 30.73], [-0.44, 6.49, 28.44], [3.45, 7.18, 26.04], [-0.47, 6.48, 23.64], [3.32, 7.25, 21.2]], "relaxed_positions_A": [[4.65, 1.46, 7.67], [1.85, 5.15, 8.17], [-0.92, 7.27, 8.43], [1.88, 1.94, 8.54], [4.42, 3.98, 8.86], [1.79, 7.86, 8.89], [0.47, 5.92, 10.38], [4.66, 1.39, 10.59], [1.86, 3.54, 10.92], [3.14, 6.42, 11.05], [1.83, 0.25, 11.35], [4.53, 4.03, 11.65], [3.23, 2.13, 12.92], [0.6, 5.92, 13.16], [3.15, 8.03, 13.47], [0.56, 2.62, 13.65], [3.11, 4.74, 13.96], [1.94, 0.23, 14.2], [-0.82, 6.64, 15.5], [3.33, 2.11, 15.74], [0.56, 4.24, 16.06], [1.85, 7.13, 16.22], [0.53, 0.97, 16.52], [3.24, 4.72, 16.72], [1.93, 2.82, 18.1], [-0.74, 6.6, 18.36], [3.22, 0.41, 18.67], [4.61, 3.39, 18.76], [1.89, 5.48, 18.95], [0.48, 0.88, 19.32], [1.52, 3.02, 30.75], [2.98, 2.33, 28.46], [1.52, 3.02, 26.06], [2.93, 2.36, 23.69], [1.59, 2.96, 21.0], [2.01, 0.26, 30.75], [2.01, 7.86, 28.46], [2.01, 0.25, 26.06], [2.02, 7.87, 23.71], [2.0, 0.18, 21.36], [1.03, 5.78, 30.75], [2.49, 5.09, 28.46], [1.04, 5.78, 26.06], [2.45, 5.09, 23.67], [0.86, 5.79, 21.42], [3.95, 4.4, 30.75], [0.07, 3.71, 28.46], [3.95, 4.4, 26.06], [0.05, 3.68, 23.63], [3.82, 4.55, 21.27], [4.43, 1.64, 30.75], [0.55, 0.95, 28.46], [4.44, 1.63, 26.06], [0.55, 0.96, 23.69], [4.37, 1.74, 21.37], [3.46, 7.17, 30.75], [-0.42, 6.47, 28.46], [3.46, 7.16, 26.06], [-0.47, 6.48, 23.67], [3.31, 7.24, 21.21]], "largest_force_eV_per_A": 0.03}, "run_times": ["structure search with the learned potential PET-MAD and D3 (60 atoms): 101 s on 16 vCPUs (AMD EPYC).", "r²SCAN+rVV10 relaxation of a slab in our DFT code, 3 runs (30 to 60 atoms): 40 to 152 s each on 16 vCPUs (AMD EPYC, Intel Xeon).", "r²SCAN+rVV10 single point of a slab in our DFT code, 3 runs (30 to 60 atoms): 33 to 99 s each on 16 vCPUs (AMD EPYC, Intel Xeon)."]}